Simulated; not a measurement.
{"formula": "HgMnTe2", "space_group": "R3m", "property": "lattice thermal conductivity", "of": {"temperature_K": 300}, "method": {"name": "the phonons' Boltzmann equation with three-phonon, four-phonon and isotope scattering but none by electrons or spins, and wave-like tunnelling between branches, on forces from r²SCAN+rVV10", "program": "The DFT code, phono3py 4.13 and FourPhonon 1.3, with our own scripts for the force constants", "known_error": "In our tests near 300 K, some in PBEsol, crystals that were too anharmonic for this method or had imaginary modes came out at 0.3 to 4 times the measured value."}, "notes": ["The crystal is taken as perfectly ordered, and any mixing of its elements on one kind of site, as in a solid solution, would usually lower the conductivity, and greatly if their masses differ widely.", "The forces are those of the ferromagnetic state that was calculated, at 0 K. Heat that the spins carry is left out, and so is their scattering of phonons. That scattering would lower the lattice's part, above all where the spins are disordered. In r²SCAN+rVV10 the crystal has no gap, or one of under 0.1 eV. Heat that electrons carry, which is most of a good metal's, is left out, and so is their scattering of phonons. In our test, InAs, InSb and black phosphorus, whose calculated gaps are under 0.1 eV, came within 13% of their measured conductivities. Cu, TiC and θ-TaN came within 15% of the lattice's part in published calculations that have that scattering, but W was 4 times as high. Al was about 2 to 3.5 times as high as published even without it. TiN, HfN, TaC and NbC, which were checked for their high values, were 4 to 9 times as high as published lattice parts.", "An element's sites are numbered in the order in which the structure lists them.", "The supercells' electrons are smeared by 0.2 eV, which weakens any anomaly that comes from the Fermi surface.", "Wavevectors q are in the reciprocal axes of the conventional cell.", "The values leave out spin–orbit coupling.", "The remaining notes are on the crystal's structure and ground state.", "r²SCAN+rVV10 can give a metal moments that are too large, or that the real one lacks, and can choose the wrong order."], "caution": "Some of these results are doubtful; see the notes after them.", "structure": {"cell": {"a": 3.9, "c": 24.53}, "sites": [["Hg", "3a", 0, 0, 0], ["Mn", "3a", 0, 0, 0.1683], ["Te", "3a", 0, 0, 0.5636], ["Te", "3a", 0, 0, 0.7722]], "relaxed_in": "r²SCAN+rVV10", "starting_structure": "a calculated one from the Alexandria database"}, "values": {"conductivity_W_per_m_K": null}, "ground_state": {"method": "r²SCAN+rVV10", "program": "dft", "energy_above_hull_meV_per_atom": 103, "magnetic_order": "ferromagnetic"}, "notes_on_the_results": {"notes": ["The conductivity isn't settled, since at 300 K the calculated widths of its phonons are on average 8.3% of their frequencies, and we trust this perturbation theory only up to 8%. Without four-phonon scattering, whose calculated rates are unsure once they are so high, the mean width would be 4.4%. The fitted force constants give no imaginary phonon.", "The solution itself came to 0.44 W/(m K), as a mean over directions. That and the figures below may be far off, and count as no values. In our tests, crystals that were too anharmonic mostly came out at 0.4 to 0.9 times their measured conductivities, but CuI at 4 times. The force constants were fitted to the forces in 150 randomly displaced supercells, without the long-range forces of Born charges, which need a gap.", "By direction, the solution came to 0.57 W/(m K) in the plane of a and b, and 0.18 along c.", "The heat capacity is 1.50 MJ/(m³ K). In displacements as large as classical thermal motion's, the cubic forces are 26% of the harmonic ones. The strongest bonds set that figure, which says little of a loosely held atom. Over all the modes, most of which carry little heat, the phonons' widths are on average 8.3% of their frequencies, and would be 4.4% without four-phonon scattering. Four-phonon collisions make 33% of the scattering of those that carry the heat.", "Half of the heat is carried by phonons below 59 cm⁻¹, and nine tenths below 102, in a spectrum that reaches 228 and whose widest gap runs from 115 to 193. Half is carried by free paths of over 1.9 nm, in modes that hold 7.9% of the heat capacity. Half is carried by phonons that are faster than 1.1 km/s, and half by those that live longer than 1.6 ps. These medians follow whichever modes still carry the heat, so more scattering can raise them. Those figures are of the mean over directions. In the worst one, half of the heat is carried by modes that hold 2.6% of the heat capacity, and the carriers' velocities have a median component that way of 0.52 km/s, and their lifetimes a median of 1.9 ps. In the best, those are 4.8%, 0.91 km/s and 1.6 ps.", "By frequency, in steps of 25 cm⁻¹ from zero, the shares of the heat are 21, 19, 34, 15, 5, 0, 0, 1 and 6%. By branch, counted from the lowest at each wavevector, the first 6 carry 8, 7, 13, 13, 24 and 14%, and the other 6 together 21%.", "These are the 8 modes with the largest shares of the heat on this mesh of 3,969 wavevectors, each with its number of equivalent wavevectors, its frequency, speed and lifetime, and their joint share: branch 3 at q = (1/21, 0, 0), ×6, 12 cm⁻¹, 2.2 km/s, 11 ps, 1.6%; branch 3 at q = (0, 0, 1/3), ×2, 8 cm⁻¹, 1.8 km/s, 32 ps, 1.1%; branch 2 at q = (1/21, 0, 0), ×6, 6 cm⁻¹, 1.2 km/s, 20 ps, 0.9%; branch 3 at q = (1/21, 0, 1/3), ×6, 14 cm⁻¹, 2.1 km/s, 7.7 ps, 0.9%; branch 2 at q = (0, 1/21, 1/3), ×6, 7 cm⁻¹, 1.1 km/s, 21 ps, 0.7%; branch 3 at q = (0, 1/21, 1/3), ×6, 14 cm⁻¹, 1.9 km/s, 6.0 ps, 0.6%; branch 1 at q = (1/21, 0, 0), ×6, 4 cm⁻¹, 0.93 km/s, 22 ps, 0.6%; branch 2 at q = (1/21, 1/21, 1/3), ×12, 11 cm⁻¹, 1.0 km/s, 11 ps, 0.5%. The modes nearest Γ also stand for the longer waves that the mesh misses, so their shares, and those of the lowest frequencies, depend on the mesh. The four-phonon rates are sampled at random, so the lifetime and share of a mode that is scattered mostly that way can be far off.", "It would be 57% higher without four-phonon scattering, 1% higher with one isotope of each element, and 4% lower by relaxation times, which treat every collision as resisting the flow. Tunnelling between modes gives 18% of it, or 0.08 W/(m K), which is left out of the shares of the heat above. Our own correction for the longest sound waves, which phono3py's mesh samples poorly, gives 3% of the conductivity. In grains of 100 nm, whose walls scatter every phonon, it is 0.42 W/(m K), or 95% as much. That includes 0.08 W/(m K) of tunnelling, which was calculated again with the walls' scattering added to the modes' widths. Of the heat in those grains, tunnelling aside, half is carried below 60 cm⁻¹ and nine tenths below 103, and the lowest three branches carry 26%. With tunnelling, the conductivity within such a grain is 0.55 W/(m K) along a, 0.55 along b and 0.17 along c. Tunnelling isn't calculated again for the mean values without four-phonon scattering and with one isotope of each element, but is held at 0.08 W/(m K).", "By the fitted force constants, the lowest optical mode at Γ is 24 cm⁻¹, moving the atoms mostly perpendicular to c, with 61% of its kinetic energy on Hg and 33% on Te (17% on Te2 and 16% on Te1); and the lowest mode of the waves that double the cell, at q = (0, 0, 3/2), is 12 cm⁻¹, moving the atoms mostly perpendicular to c, with 62% of its kinetic energy on Te (32% on Te1 and 30% on Te2), 25% on Hg and 13% on Mn. Under 40 cm⁻¹ the fit can be off by tens of cm⁻¹, and can hide a weak instability. A mode can be low because its atoms are heavy, so these shares needn't show which atom is held most loosely.", "At 300 K its phonons are strongly damped. Heat then also shifts their frequencies, which is left out, and can change the value by a third or more.", "A separate calculation of its harmonic spectrum, by frozen waves, found no imaginary mode at its own wavevectors.", "The remaining notes are on the crystal's structure and ground state.", "The crystal's relaxation moved far from the starting structure.", "The crystal's strongest bonds, judged by their lengths, formed layers before its relaxation, and now form a three-dimensional network.", "Another structure of this formula, one built by analogy with a form of CdMnTe₂, in space group R3m too but with its atoms arranged differently, lies 80 meV per atom below the crystal."]}, "run_times": {"this_property": ["Drawing of randomly displaced supercells: 1 s on 4 vCPUs (AMD EPYC).", "r²SCAN+rVV10 single point, 154 runs (spin-polarised): from 20 s (16 atoms, 48 k-points) to 3.5 min (32 atoms, 32 k-points) on 16 vCPUs (Intel Xeon), summing to 2.7 h.", "phono3py and FourPhonon, phonon Boltzmann transport with three-phonon scattering and randomly sampled four-phonon processes, after a fit of force constants to given forces (4 atoms, 3,969 three-phonon q-points): 5.4 min on 16 vCPUs (AMD EPYC).", "Together these used 45 vCPU-hours."]}}